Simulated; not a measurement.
{"formula": "GeP3", "space_group": "R-3m", "property": "surface energy and work function", "of": {"face": "(0 0 0 1)", "termination": "Ge, with 3 P at 0.17 Å beneath it as cut"}, "method": {"name": "r²SCAN on a slab", "program": "dft", "known_error": "In our r²SCAN tests, work functions were 0.2 eV too low on average and up to 0.7 (37 faces of 16 crystals), and five elements' mean surface energies within 21% of measurement; compounds' are untested."}, "notes": ["The surface stress is rough: in our test on one face of a metal, it went from 0.8 to 1.9 N/m with the mesh and the thickness.", "Layers, chains or molecules can stay where the learned potential left them, with forces under the limit, so the outer atoms' moves are unsure.", "The cut breaks only long contacts, 13.9 Ge–P (2.89 Å) per nm², for the two new faces together.", "The slab is bare and stoichiometric. A learned potential (PET-OMat) chose its cut and starting positions, from which r²SCAN relaxed it. A reconstruction may have been missed, and no other thickness was tried."], "values": {"surface_energy_J_per_m2": 0.19, "work_function_eV": 5.09, "tensile_surface_stress_averaged_over_directions_N_per_m": 1.1, "outer_atoms_move_out_from_slab_middle_A": {"Ge": -0.07}}, "structure": {"cell": {"a": 7.065, "c": 10.093}, "sites": [["Ge", "6c", 0, 0, 0.2362], ["P", "18h", 0.1589, 0.8411, 0.5526]], "relaxed_in": "r²SCAN", "starting_structure": "a measured one from the Crystallography Open Database", "slab": {"atoms": 32, "thickness_A": 13.5, "surface_cell": {"a": 7.07, "b": 7.07, "gamma": 120.0}}}, "ground_state": {"method": "r²SCAN", "program": "dft", "energy_above_hull_meV_per_atom": 50, "magnetic_order": "none"}, "run_times": {"this_property": ["The learned potential PET-OMat, first guess at the structure, which DFT may not use (8 atoms): 13 s on 4 vCPUs (AMD EPYC).", "The learned potential PET-OMat, screening and relaxations of candidate slabs, 3 runs (at most 112 atoms): from 31 s (1 face) to 4.7 min (13 faces) on 16 vCPUs, summing to 5.8 min.", "r²SCAN relaxation in a fixed cell, 3 runs (cell with vacuum): from 16 s (24 atoms, 49 k-points, 6 steps) to 38 s (40 atoms, 30 k-points, 6 steps) on 16 vCPUs (AMD EPYC), summing to 71 s.", "r²SCAN single point, 5 runs: from 13 s (32 atoms, 64 k-points, cell with vacuum) to 33 s (40 atoms, 56 k-points, cell with vacuum) on 16 vCPUs (AMD EPYC), summing to 1.7 min.", "r²SCAN single point (8 atoms, 1,280 k-points): 34 s on 4 vCPUs (AMD EPYC).", "Together these used 2.4 vCPU-hours.", "These runs were for 3 cuts of its faces together."]}}